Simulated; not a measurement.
{"formula": "ErMoB3", "space_group": "P2_1/m", "property": "plasma frequency and Fermi velocity", "method": {"name": "r²SCAN", "program": "Our DFT code and BoltzTraP2 26.3.1", "known_error": "In our tests on 28 metals, its plasma frequencies missed the measured ones by 13% in the median and were mostly too high, most of all in the magnets Fe and FeSn, at 1.7 and 2.6 times the measured."}, "notes": ["BoltzTraP2 interpolated the bands from 1282 irreducible k-points. The sums over the Fermi surface are at 300 K, without spin–orbit coupling. The plasma frequency is Drude's, unscreened. All electrons are taken to have one mean free path λ, which isn't calculated. Correlations that make electrons heavier are left out.", "The remaining notes are on the crystal's structure and ground state.", "Er is calculated as trivalent, with its 4f electrons held in the core, so their moment and levels are left out. Its PAW file is pslibrary's, regenerated with an added f projector that was set by agreement with VASP."], "values": {"plasma_frequency_eV": 3.45, "rms_fermi_velocity_1e5_m_per_s": 5.12, "resistivity_times_mean_free_path_1e-16_ohm_m2": 22.4, "lowest_plasma_frequency_eV": 3.06, "highest_plasma_frequency_eV": 4.01, "resistivity_times_mean_free_path_along_best_axis_1e-16_ohm_m2": 17.6, "resistivity_times_mean_free_path_along_worst_axis_1e-16_ohm_m2": 26.5}, "structure": {"cell": {"a": 5.393, "b": 3.146, "c": 6.799, "beta": 101.81}, "sites": [["Er", "2e", 0.1759, 0.25, 0.2098], ["Mo", "2e", 0.3111, 0.25, 0.7206], ["B", "2e", 0.5833, 0.25, 0.0242], ["B", "2e", 0.5876, 0.25, 0.5043], ["B", "2e", 0.9163, 0.25, 0.5071]], "relaxed_in": "r²SCAN", "starting_structure": "a measured one from the Crystallography Open Database"}, "ground_state": {"method": "r²SCAN", "program": "our DFT code", "energy_above_hull_meV_per_atom": 0, "magnetic_order_without_4f_moments": "none"}, "notes_on_the_results": {"notes": ["The plasma frequency is 4.01 eV at 6° from [101], 3.22 at 19° from [10−1] and 3.06 along b, with a root mean square of 3.45. On their own k-mesh, these sums have 0.20 states per eV and atom at the Fermi level.", "The resistivity times λ is 17.6 × 10⁻¹⁶ Ω m² at 6° from [101], 25.1 at 19° from [10−1] and 26.5 along b, with a harmonic mean of 22.4."]}, "run_times": {"this_property": ["Our DFT code, r²SCAN single point with band energies, 5 runs (10 atoms, 400 k-points): from 7 s (bands at 171 k-points) to 17 s (bands at 480 k-points) on 16 vCPUs, summing to 61 s.", "BoltzTraP2, band interpolation and Boltzmann transport, 3 runs (10 atoms, 4 bands): from 4 s (171 irreducible k-points) to 12 s (1,282 irreducible k-points) on 4 vCPUs, summing to 21 s.", "Together these used 18 vCPU-minutes."]}}